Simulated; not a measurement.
{"material": "amorphous C₆₃Si₃₂H₅ at 2.462 g/cm³", "nominal_atomic_percent": {"C": 63.0, "H": 5.0, "Si": 32.0}, "how_its_cells_were_made": "Learned potentials (NEPs) cooled 6 melts of about 105 atoms (starting temperature 3600 to 4000 K) at 8.8 to 130 K/ps, at the stated density. Of several coolings of each, the amorphous one of lowest energy was annealed by the learned potential PET-MAD. The amorphous ones were 4 from NEP89 and 1 from the NEP fitted to PBEsol. VASP, in r²SCAN+rVV10 without spin, then relaxed each glass's atoms at 0 K. Springs hindered gas molecules from forming while it was hot. The density is an input. So fast a quench leaves far more dangling bonds than a real film has, and the composition may really crystallise or unmix.", "remarks": ["Some of these results are doubtful; see the notes after them."], "cell": "Number 2 of 5. One cell's values scatter about the glass's.", "atoms_in_the_cell": {"C": 65, "H": 6, "Si": 33}, "structure": {"method": "A learned potential's quench, last relaxed in r²SCAN+rVV10 by our DFT code.", "cubic_cell_side_angstrom": 10.494, "positions_angstrom": {"C": [[4.44, 9.2, 0.85], [2.3, 2.02, 9.71], [3.84, 1.02, 5.47], [0.51, 10.22, 8.44], [1.55, 9.44, 8.98], [2.17, 7.12, 9.56], [8.26, 4.97, 7.41], [4.55, 5.55, 6.46], [4.6, 4.2, 9.63], [8.51, 8.15, 6.09], [0.96, 1.45, 4.23], [1.53, 8.04, 8.73], [5.11, 8.01, 1.14], [5.82, 7.96, 7.85], [8.97, 4.16, 9.88], [9.69, 6.64, 2.11], [8.39, 2.71, 9.83], [5.43, 6.37, 3.88], [2.86, 0.02, 5.16], [2.54, 9.94, 9.94], [4.23, 6.94, 0.71], [8.62, 10.47, 7.7], [1.59, 0.2, 4.51], [9.64, 7.48, 1.07], [7.91, 1.91, 5.49], [9.87, 9.66, 7.69], [4.16, 8.47, 6.05], [5.91, 1.64, 2.55], [8.2, 0.51, 4.98], [9.65, 1.81, 10.21], [10.12, 1.47, 3.82], [4.71, 10.46, 1.34], [4.72, 2.47, 2.57], [5.84, 4.9, 9.09], [6.83, 8.27, 8.73], [3.15, 7.57, 10.45], [3.31, 8.95, 0.06], [8.27, 2.83, 4.4], [7.35, 3.8, 3.84], [5.21, 8.9, 6.9], [4.19, 5.6, 1.14], [7.77, 4.01, 2.43], [7.69, 7.33, 9.57], [5.94, 3.68, 4.48], [9.98, 9.57, 3.99], [4.65, 3.52, 3.61], [2.84, 0.77, 10.36], [6.44, 8.02, 1.7], [3.76, 0.98, 0.94], [3.17, 9.15, 5.36], [3.7, 2.19, 1.66], [5.14, 0.82, 5.97], [1.06, 4.15, 1.23], [7.51, 2.41, 8.6], [9.76, 8.45, 6.95], [5.77, 0.26, 2.22], [9.25, 2.57, 3.46], [8.97, 3.29, 2.26], [8.67, 6.67, 3.21], [0.84, 9.51, 4.17], [10.42, 2.51, 7.38], [5.81, 10.16, 6.56], [3.83, 4.55, 0.22], [9.33, 0.34, 4.21], [7.05, 4.98, 1.53]], "H": [[3.74, 6.55, 8.62], [10.43, 7.49, 0.31], [6.05, 4.57, 1.38], [1.99, 6.05, 9.43], [6.66, 1.83, 3.3], [8.67, 7.31, 9.05]], "Si": [[5.04, 6.28, 8.06], [5.92, 1.44, 9.14], [7.0, 1.94, 0.69], [0.75, 5.57, 2.19], [2.53, 3.31, 0.69], [3.86, 2.72, 8.69], [3.38, 2.8, 5.1], [7.92, 6.29, 6.25], [7.31, 10.08, 8.99], [0.84, 7.51, 7.1], [0.5, 4.79, 4.96], [1.03, 2.69, 5.64], [3.36, 4.19, 6.86], [2.17, 6.07, 3.9], [1.7, 8.1, 4.92], [9.98, 3.4, 0.75], [6.13, 2.46, 5.93], [6.0, 5.31, 5.35], [0.54, 1.56, 8.91], [1.17, 5.27, 7.16], [4.23, 5.26, 2.97], [4.16, 6.85, 5.22], [7.46, 5.4, 10.1], [8.68, 8.3, 4.13], [7.63, 9.82, 6.28], [8.7, 1.77, 7.26], [6.84, 6.52, 2.63], [7.03, 9.47, 2.71], [6.83, 3.93, 7.81], [8.78, 5.29, 4.43], [9.8, 4.28, 8.1], [8.61, 0.3, 0.57], [8.1, 8.38, 0.59]]}}, "density": {"method": "It's an input.", "g_per_cm3": 2.46}, "pressure": {"method": "The static pressure at that density, in r²SCAN+rVV10 by our DFT code.", "known_error": "It was within 1.5 GPa of VASP's in 19 films. It depends on the quench, and isn't a prediction of a deposited film's stress.", "gpa": 2.2}, "thermal_conductivity": {"method": "Calculated by the harmonic theory of Allen and Feldman, in r²SCAN+rVV10 without spin, by our plane-wave PAW DFT code. That relaxed the cell's atoms again at its volume, to 0.003 eV/Å, and found its force constants by perturbation theory, at 500 eV and the k-point (¼, ¼, ¼). They were interpolated to 4×4×4 wavevectors. The long-ranged forces of the Born charges are left out in this cell, where the filled and empty levels at that k-point, which may be a defect's, lie within 0.5 eV, and the levels there are smeared by 0.05 eV. A mode's diffusivity sums its couplings to the others by the heat flux, and we gave that sum's delta function a Gaussian's standard deviation of 1.9 meV, which is four spacings of the lower half of the modes. The modes have Bose–Einstein statistics, and the structure is frozen at every temperature. Anharmonicity, the long free paths of sound waves, any electrons' heat and a film's interfaces are left out.", "known_error": "It failed its check, and can read far too low. For 17 films of silicon nitride, silicon and carbon at room temperature, it gave a median 0.7 of the measured value, and 0.4 to 1.0 for eight in ten. It told them apart no better than one constant does. Hydrogenated silicon came out at a third of the measured value, and a bulk diamond-like carbon at under a tenth. Three carbon films read 0.8 to 1.5 at room temperature, and 0.4 to 0.9 at 100 K.", "cautions": ["Some of these results are doubtful; see the notes after them."], "at_300_k_w_per_m_k": 1.01, "along_x_y_and_z_at_300_k_w_per_m_k": [1.06, 1.16, 0.803], "by_temperature_w_per_m_k": {"100 K": 0.415, "150 K": 0.643, "200 K": 0.809, "250 K": 0.925, "300 K": 1.01, "400 K": 1.11, "500 K": 1.17, "600 K": 1.21}, "notes_on_the_results": {"cautions": ["In this cell, halving or doubling the Gaussian changes the value at 100 K by 11%."]}}, "notes_on_the_results": {"remarks": ["1 of the 6 melts ended with crystallites or stacked layers, and is left out."]}, "run_times": ["r²SCAN+rVV10 relaxation, perturbation theory and Allen–Feldman sums in our DFT code (104 atoms): 460 s on 16 vCPUs (AMD EPYC)."]}